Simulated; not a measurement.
{"formula": "EuS", "space_group": "Fm-3m", "property": "the elastic constants, and the bulk, shear and Young's moduli, in a hybrid", "method": {"name": "small strains in a hybrid, starting from the crystal as relaxed in B3LYP", "program": "dft", "run_in": "B3LYP", "as_run": ["The DFT code strained the relaxed crystal in B3LYP. Its stresses aren't corrected for its coarse k-mesh, since r²SCAN may not hold this insulator's state."], "in_general": "The crystal is strained slightly along each independent direction, in the hybrid that relaxed it and its own magnetic order. Each cell's atoms are relaxed on a coarse k-mesh, and r²SCAN's change of stress on a fine one corrects for that, except in a magnetic or correlated insulator, or where a strain nearly closes r²SCAN's gap. The moduli are Hill's means at 0 K. The DFT code relaxes the crystal and each strained cell's atoms, and gives the stresses. Our own scripts combine them and fit the constants."}, "caution": "Some of these results are doubtful; see the notes after them.", "structure": {"cell": {"a": 6.05}, "sites": [["Eu", "4a", 0, 0, 0], ["S", "4b", 0.5, 0.5, 0.5]], "relaxed_in": "B3LYP", "starting_structure": "a measured one from the Crystallography Open Database"}, "values": {"bulk_modulus_in_GPa": 48, "shear_modulus_in_GPa": 35, "Young's_modulus_in_GPa": 84}, "notes_on_the_results": {"notes": ["The DFT code strained the relaxed crystal in B3LYP. Its stresses aren't corrected for its coarse k-mesh, since r²SCAN may not hold this insulator's state.", "Elastic constants in GPa (atoms relaxed under strains of about 1%): C₁₁ = 110, C₁₂ = 17.2, C₄₄ = 28.5.", "A polycrystal, by Hill's mean: bulk modulus 48.1 GPa, shear modulus 34.7 GPa, Young's modulus 84.0 GPa, Poisson's ratio 0.21."]}, "run_times": {"this_calculation": ["B3LYP relaxation in a fixed cell for the elastic constants, 3 runs (2 atoms, 9×9×9 k-mesh, spin-polarised, 1 step): 76 s to 2.7 min each on 16 vCPUs (AMD EPYC), summing to 6.4 min."]}}